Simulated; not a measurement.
{"formula": "InGaN2", "space_group": "Pmc2_1", "property": "phonon-limited carrier mobility", "of": {"carriers": "holes"}, "method": {"name": "Iterated Boltzmann equation with all phonons and electron–phonon matrix elements in PBEsol at the structure given, dipoles and quadrupoles included, on bands that our own script fitted to HSE06's, with spin–orbit coupling in the bands but not in the permittivities", "program": "ABINIT 10.8.3, and our DFT code for HSE06's bands", "known_error": "It leaves out defects, dopants and two-phonon scattering, and in our tests on ten mobilities it gave 0.7 to 3.2 times the measured value, and typically 1.7 times."}, "notes": ["The mobility is the ordered model's. Order can split the bands' edges, and scattering by disorder is left out, so the disordered alloy's may be several times lower.", "The conductivity mass is the harmonic mean over three axes.", "Values without an axis are means over directions.", "The acoustic phonons' share is that of the resistivity's mean over directions, on the coarser mesh of wavevectors."], "structure": {"cell": {"a": 3.344, "b": 5.855, "c": 5.452}, "sites": [["In", "2a", 0, 0.1736, 0], ["Ga", "2b", 0.5, 0.3394, 0.499], ["N", "2a", 0, 0.1838, 0.6014], ["N", "2b", 0.5, 0.3573, 0.1423]], "relaxed_in": "r²SCAN", "starting_structure": "an ordered model of a disordered alloy, made by putting other elements into a structure from the Materials Project or the Crystallography Open Database and relaxing it with the learned potential PET-OMat"}, "values": {"drift_mobility_300K_cm2_per_V_s": 98, "drift_mobility_by_axis_300K_cm2_per_V_s": {"a": 200, "b": 52, "c": 43}, "weighted_mobility_300K_cm2_per_V_s": 140, "diffusion_coefficient_300K_cm2_per_s": 2.5, "momentum_relaxation_time_300K_fs": 56, "acoustic_branches_share_of_resistance_to_nearest_5_percent": 25, "conductivity_mass_300K_in_electron_masses": 1.0, "conductivity_mass_by_axis_300K_in_electron_masses": {"a": 0.49, "b": 2.0, "c": 2.1}, "density_of_states_mass_of_all_valleys_300K_in_electron_masses": 1.2, "effective_density_of_states_300K_1e19_per_cm3": 3.5, "modelled_seebeck_coefficient_at_1e18_per_cm3_300K_microvolt_per_K": 480, "modelled_highest_power_factor_300K_microwatt_per_cm_K2": 18, "electronic_permittivity": 6.2, "static_permittivity": 11.4, "highest_phonon_energy_meV": 85}, "ground_state": {"method": "r²SCAN", "program": "our DFT code", "energy_above_hull_meV_per_atom": 33, "magnetic_order": "none"}, "notes_on_the_results": {"notes": ["The holes lie in one valley at Γ.", "The permittivities are PBEsol's, with its gap widened by 1.08 eV, as much as HSE06 widens it between PBEsol's edges. 1/ε∞ − 1/ε₀, together with the polar phonons' energy, sets how strongly those of long wavelength scatter. At shorter wavelengths the scattering keeps more of PBEsol's own screening.", "The Seebeck coefficient and the power factor are from a model with these carriers alone, in which the conductivity is a power of the energy, fitted to the Boltzmann equation's solution. The power factor is the highest within the doping that the model covers, at about 5 × 10¹⁹ per cm³. The model leaves out scattering by dopants, screening by their carriers, and phonon drag. In our tests on 19 samples of seven crystals, within the doping that it covers, the model gave 0.3 to 1.4 times the measured Seebeck coefficients, and typically 0.8 times. It gave 1.2 to 6 times four measured power factors. With a third as many wavevectors the power factor is 8% higher. On that mesh the mobility changes the other way, so the difference comes from the model's fitted exponent or the density-of-states mass.", "With PBEsol's own bands (conductivity mass 1 mₑ) and electronic permittivity (7.4), the mobility would be about the same. With a third as many wavevectors for the carriers, the mobility is 13% lower, so a finer mesh would probably raise it further. That is for the mean. The coarser mesh gives 150 along a, 56 along b and 49 along c.", "The remaining notes are on the crystal's structure and ground state.", "At its size, the gap in r²SCAN is typically 20 to 40% too narrow, by our tests, and can be under half the real one."]}, "run_times": {"this_property": ["ABINIT, PBEsol search for band valleys with its ground state (8 atoms, bands with spin–orbit coupling): 34 min on 32 vCPUs (AMD EPYC).", "ABINIT, PBEsol DFPT electron–phonon coupling with its ground state and iterative Boltzmann mobilities (8 atoms, 45-point q-mesh, k-meshes up to 46×20×20 near the band edge, bands with spin–orbit coupling): 4.4 h on 60 vCPUs (AMD EPYC)."]}}